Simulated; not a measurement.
{"formula": "InNb3O9", "space_group": "P2_1", "property": "relaxed structure and formation energy", "method": {"name": "r²SCAN", "program": "dft", "known_error": "On oxides and halides in our tests, it missed measured formation enthalpies by 0.07 eV per atom and volumes by 1% on average. Its competing phases and elements may have used any of our builds. Put on one zero, their energies agreed within 0.13 meV per atom in nine of ten, but about one magnetic run in fifty ended in another state."}, "notes": ["A learned potential took the relaxation's first steps, and DFT finished it. No distortion of lower symmetry was looked for, except any that an order of spins or orbitals brings, so the crystal may be unstable against one.", "The hull is built from a list of measured and predicted phases of these elements, in the same method. Most of those were relaxed by a learned potential and then loosely by DFT, which in a few left the potential's cell as it was.", "In our tests the cohesive energies of 22 transition metals missed by 0.4 eV per atom on average, and a compound carries its elements' errors in proportion.", "A label such as Nb1 counts that element's sites, in the structure's order.", "The formation energy is relative to tetragonal In, bcc Nb and O₂ molecules.", "Our list of phases has no other structure of this formula, so none was compared.", "In a wide-gap oxide of Ti, V, Nb, Ta, Mo or W, the gap in r²SCAN is typically 0 to 15% below the measured edge of absorption, by our tests."], "structure": {"cell": {"a": 5.095, "b": 7.496, "c": 8.265, "beta": 91.67}, "sites": [["In", "2a", 0.0255, 0, 0.4447], ["Nb", "2a", 0.0096, 0.1989, 0], ["Nb", "2a", 0.4703, 0.7595, 0.6941], ["Nb", "2a", 0.482, 0.243, 0.7011], ["O", "2a", 0.1183, 0.9743, 0.9759], ["O", "2a", 0.1535, 0.6569, 0.7815], ["O", "2a", 0.1513, 0.2956, 0.7919], ["O", "2a", 0.248, 0.2903, 0.4734], ["O", "2a", 0.2661, 0.6808, 0.4715], ["O", "2a", 0.3224, 0.2919, 0.1246], ["O", "2a", 0.3306, 0.6679, 0.1184], ["O", "2a", 0.3201, 0.988, 0.6512], ["O", "2a", 0.3877, 0.9856, 0.3156]], "relaxed_in": "r²SCAN", "before_relaxation": {"source": "a calculated one from the Alexandria database", "space_group": "P2_1", "cell": {"a": 5.183, "b": 7.652, "c": 8.471, "beta": 91.08}, "sites": [["In", "2a", 0.0295, 0, 0.4582], ["Nb", "2a", 0.0093, 0.1842, 0.0043], ["Nb", "2a", 0.4723, 0.7504, 0.6911], ["Nb", "2a", 0.4868, 0.2386, 0.705], ["O", "2a", 0.1158, 0.9613, 0.9782], ["O", "2a", 0.1631, 0.645, 0.7811], ["O", "2a", 0.167, 0.2812, 0.8048], ["O", "2a", 0.2413, 0.2803, 0.4806], ["O", "2a", 0.2754, 0.6691, 0.4746], ["O", "2a", 0.3146, 0.2777, 0.1328], ["O", "2a", 0.3206, 0.6594, 0.1214], ["O", "2a", 0.3259, 0.9784, 0.6557], ["O", "2a", 0.3753, 0.975, 0.3191]]}}, "values": {"formation_energy_eV_per_atom": -2.656, "energy_above_hull_meV_per_atom": 58, "cohesive_energy_eV_per_atom": 6.29, "band_gap_eV": 3.28, "gap_is_direct": false, "least_direct_gap_eV": 3.4, "density_g_per_cm3": 5.66, "volume_Å3_per_atom": 12.14, "magnetic_order": "none", "dimensions_of_bonding": 3, "is_polar": true, "nearest_neighbours_Å": {"Nb–O": 1.79, "In–O": 2.14}, "neighbours": {"In": "8 O at 2.14 to 2.69 Å", "Nb1, Nb2 and Nb3": "6 O at 1.79 to 2.23 Å [NbO₆ octahedron, uneven bonds, angles 77 to 105°]", "O1": "2 Nb at 1.79 and 2.18 Å (142° apart)", "O2 and O3": "2 Nb at 1.91 to 2.03 Å (127 to 129° apart) and 1 In at 2.37 to 2.62 Å", "O4": "2 Nb at 2.04 and 2.23 Å and 2 In at 2.22 and 2.46 Å", "O5": "2 Nb at 2.00 and 2.17 Å and 2 In at 2.14 and 2.69 Å", "O6 and O7": "2 Nb at 1.82 to 2.00 Å (142 to 144° apart)", "O8": "2 Nb at 1.90 and 2.12 Å and 1 In at 2.24 Å", "O9": "2 Nb at 1.94 and 2.18 Å and 1 In at 2.16 Å"}, "shortest_distances_of_other_pairs_Å": {"Nb–Nb": 3.29, "In–Nb": 3.36, "In–In": 3.87}, "lowest_mixture_of_other_formulas": [{"formula": "Nb2O5", "space_group": "C2/c", "share_of_atoms": 0.538, "formation_energy_eV_per_atom": -2.889, "structure_is_from": "the Materials Project"}, {"formula": "InNbO4", "space_group": "P2/c", "share_of_atoms": 0.462, "formation_energy_eV_per_atom": -2.51, "structure_is_from": "the Materials Project"}], "energy_above_that_mixture_meV_per_atom": 58}, "notes_on_the_results": {"notes": ["Through its 8 O, In shares edges with 2 In and 6 Nb, and corners with 4 Nb. Through its 6 O, Nb1 shares corners with 2 In and 6 Nb (Nb–O–Nb 127 to 144°). Through their 6 O, Nb2 and Nb3 each share edges with 3 In and 1 Nb, and corners with 1 In and 4 Nb (Nb–O–Nb 127 to 144°).", "No moments survive from a start with parallel spins.", "The band gap is indirect, from a point near k = (0.01, 0.36, −0.49) to the zone-boundary point k = (0.5, 0, −0.5). The least direct gap lies at the zone-boundary point k = (0.5, 0, −0.5). Here k is in the reciprocal axes of the conventional cell."]}, "run_times": {"relaxation_and_ground_state": ["The learned potential PET-MAD, first guess at the structure, which DFT may not use (26 atoms): 14 s on 4 vCPUs (Intel Xeon).", "r²SCAN single point, 2 runs (26 atoms): 30 s (36 k-points, spin-polarised) and 69 s (128 k-points) on 4 vCPUs (Intel Xeon 6975P-C).", "r²SCAN relaxation (26 atoms, 36 k-points, 7 steps): 53 s on 4 vCPUs (Intel Xeon Platinum 8488C).", "r²SCAN single point with band energies (26 atoms, 36 k-points, bands at 99 k-points): 3 s on one H100 GPU.", "r²SCAN single point with band energies (26 atoms, 36 k-points, bands at 55 k-points): 38 s on 4 vCPUs (AMD EPYC).", "r²SCAN single point with band energies (26 atoms, 36 k-points, bands at 27 k-points): 10 s on 16 vCPUs (AMD EPYC).", "Together these used 16 vCPU-minutes and 3 s of an H100."]}}